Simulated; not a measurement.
{"formula": "FeNi9Cu2", "space_group": "P4/mmm", "property": "relaxed structure and formation energy", "method": {"name": "r²SCAN", "program": "dft", "known_error": "On magnetic metals in our tests, it missed measured formation enthalpies by 0.08 eV per atom and volumes by 2% on average. Its competing phases and elements may have used any of our builds. Put on one zero, their energies agreed within 0.13 meV per atom in nine of ten, but about one magnetic run in fifty ended in another state."}, "notes": ["A learned potential took the relaxation's first steps, and DFT finished it. No distortion of lower symmetry was looked for, except any that an order of spins or orbitals brings, so the crystal may be unstable against one.", "The hull is built from a list of measured and predicted phases of these elements, in the same method. Most of those were relaxed by a learned potential and then loosely by DFT, which in a few left the potential's cell as it was.", "In our tests the cohesive energies of 22 transition metals missed by 0.4 eV per atom on average, and a compound carries its elements' errors in proportion.", "The states at the Fermi level are averaged over about 0.1 eV.", "A label such as Ni1 counts that element's sites, in the structure's order.", "The formation energy is relative to ferromagnetic bcc Fe, ferromagnetic fcc Ni and fcc Cu.", "Our list of phases has no other structure of this formula, so none was compared.", "r²SCAN puts the magnetic metals Cr, Fe and Co too low in energy beside many of their compounds, so one that has been made can seem unstable, most of all where that element is among its competing phases. In our tests, the formation energies of CoSb, Co₂P, Zr₂Co, HfCo₂, FeGe, FeSi and Cr₃Si lay about 0.1 to 0.2 eV per atom above measured ones, but those of Pt's alloys with Cr or Fe (CrPt₃, FePt, FePt₃ and Fe₃Pt) lay about as far below.", "r²SCAN can give a metal moments that are too large, or that the real one lacks, and can choose the wrong order."], "structure": {"cell": {"a": 3.506, "c": 10.489}, "sites": [["Fe", "1a", 0, 0, 0], ["Ni", "1c", 0.5, 0.5, 0], ["Ni", "2e", 0, 0.5, 0.5], ["Ni", "2h", 0.5, 0.5, 0.333], ["Ni", "4i", 0, 0.5, 0.1658], ["Cu", "2g", 0, 0, 0.3342]], "relaxed_in": "r²SCAN", "before_relaxation": {"source": "a calculated one from the Alexandria database", "space_group": "P4/mmm", "cell": {"a": 3.544, "c": 10.611}, "sites": [["Fe", "1a", 0, 0, 0], ["Ni", "1c", 0.5, 0.5, 0], ["Ni", "2e", 0, 0.5, 0.5], ["Ni", "2h", 0.5, 0.5, 0.3328], ["Ni", "4i", 0, 0.5, 0.1648], ["Cu", "2g", 0, 0, 0.3336]]}}, "values": {"formation_energy_eV_per_atom": -0.01, "energy_above_hull_meV_per_atom": 36, "cohesive_energy_eV_per_atom": 4.54, "band_gap_eV": 0.0, "states_at_fermi_level_per_eV_per_atom": 0.7, "unenhanced_sommerfeld_coefficient_mJ_per_K2_per_mol_of_atoms": 1.66, "density_g_per_cm3": 9.16, "volume_Å3_per_atom": 10.74, "magnetic_order": "ferromagnetic", "kind_of_order_is_decided_in_this_method": true, "net_moment_μB_per_formula_unit": 8.83, "dimensions_of_bonding": 3, "is_polar": false, "nearest_neighbours_Å": {"Fe–Ni": 2.47, "Ni–Cu": 2.47, "Ni–Ni": 2.47}, "neighbours": {"Fe": "12 Ni (8 at 2.47 and 4 at 2.48 Å) [cuboctahedron]", "Ni1": "8 Ni at 2.47 Å and 4 Fe at 2.48 Å [cuboctahedron]", "Ni2": "4 Cu at 2.47 Å and 8 Ni at 2.48 Å [cuboctahedron]", "Ni3": "8 Ni at 2.48 Å and 4 Cu at 2.48 Å [cuboctahedron]", "Ni4": "2 Fe at 2.47 Å, 8 Ni (2 at 2.47 and 6 at 2.48 Å) and 2 Cu at 2.49 Å [cuboctahedron]", "Cu": "12 Ni (4 at 2.47, 4 at 2.48 and 4 at 2.49 Å) [cuboctahedron]"}, "shortest_distances_of_other_pairs_Å": {"Cu–Cu": 3.48, "Fe–Cu": 3.51, "Fe–Fe": 3.51}, "lowest_mixture_of_other_formulas": [{"formula": "FeNi8", "space_group": "I4/mmm", "share_of_atoms": 0.75, "formation_energy_eV_per_atom": -0.06, "structure_is_from": "Alexandria"}, {"formula": "Cu", "share_of_atoms": 0.167}, {"formula": "Ni", "share_of_atoms": 0.083}], "energy_above_that_mixture_meV_per_atom": 36}, "notes_on_the_results": {"notes": ["The relaxed crystal is itself among the listed phases, one from Alexandria."]}, "run_times": {"relaxation_and_ground_state": ["The learned potential PET-OMat, first guess at the structure, which DFT may not use (12 atoms): 8 s on 4 vCPUs (Intel Xeon).", "r²SCAN single point, 5 runs (12 atoms): from 11 s (256 k-points, light settings) to 26 s (256 k-points, spin-polarised, light settings) on 4 vCPUs (AMD EPYC), summing to 87 s.", "r²SCAN single point, 10 runs (spin-polarised): from 16 s (24 atoms, 128 k-points, light settings) to 2.6 min (48 atoms, 64 k-points, light settings) on 16 vCPUs (AMD EPYC), summing to 8.5 min.", "r²SCAN relaxation, 4 runs (spin-polarised): from 23 s (12 atoms, 288 k-points, 5 steps) to 2.1 min (48 atoms, 121 k-points, 4 steps) on 16 vCPUs (AMD EPYC), summing to 4.0 min.", "r²SCAN single point with band energies (12 atoms, 726 k-points, bands at 164 k-points, spin-polarised): 29 s on 16 vCPUs (AMD EPYC).", "Together these used 3.6 vCPU-hours."]}}